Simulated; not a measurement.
{"formula": "Ti4In3Ga", "space_group": "P4/mmm", "property": "relaxed structure and formation energy", "method": {"name": "r²SCAN", "program": "dft", "known_error": "On alloys and other crystals with few anions or none in our tests, it missed measured formation enthalpies by 0.05 eV per atom and volumes by 1.5% on average. Its competing phases and elements may have used any of our builds. Put on one zero, their energies agreed within 0.13 meV per atom in nine of ten, but about one magnetic run in fifty ended in another state."}, "notes": ["A learned potential took the relaxation's first steps, and DFT finished it. No distortion of lower symmetry was looked for, except any that an order of spins or orbitals brings, so the crystal may be unstable against one.", "The hull is built from a list of measured and predicted phases of these elements, in the same method. Most of those were relaxed by a learned potential and then loosely by DFT, which in a few left the potential's cell as it was.", "In our tests the cohesive energies of 22 transition metals missed by 0.4 eV per atom on average, and a compound carries its elements' errors in proportion.", "The states at the Fermi level are averaged over about 0.1 eV.", "A label such as Ti1 counts that element's sites, in the structure's order.", "The formation energy is relative to ω-Ti (lower in r²SCAN than its usual form), tetragonal In and α-Ga.", "Our list of phases has no other structure of this formula, so none was compared."], "caution": "Some of these results are doubtful; see the notes after them.", "structure": {"cell": {"a": 2.937, "c": 16.887}, "sites": [["Ti", "2g", 0, 0, 0.13], ["Ti", "2g", 0, 0, 0.3916], ["In", "1c", 0.5, 0.5, 0], ["In", "2h", 0.5, 0.5, 0.2606], ["Ga", "1d", 0.5, 0.5, 0.5]], "relaxed_in": "r²SCAN", "before_relaxation": {"source": "a calculated one from the Alexandria database", "space_group": "P4/mmm", "cell": {"a": 2.952, "c": 16.824}, "sites": [["Ti", "2g", 0, 0, 0.1278], ["Ti", "2g", 0, 0, 0.3909], ["In", "1c", 0.5, 0.5, 0], ["In", "2h", 0.5, 0.5, 0.2585], ["Ga", "1d", 0.5, 0.5, 0.5]]}}, "values": {"formation_energy_eV_per_atom": -0.324, "energy_above_hull_meV_per_atom": 18, "cohesive_energy_eV_per_atom": 3.92, "band_gap_eV": 0.0, "states_at_fermi_level_per_eV_per_atom": 0.53, "unenhanced_sommerfeld_coefficient_mJ_per_K2_per_mol_of_atoms": 1.25, "density_g_per_cm3": 6.9, "volume_Å3_per_atom": 18.21, "magnetic_order": "antiferromagnetic", "kind_of_order_is_decided_in_this_method": true, "net_moment_μB_per_formula_unit": 0.0, "dimensions_of_bonding": 3, "is_polar": false, "nearest_neighbours_Å": {"Ti–Ga": 2.77, "In–In": 2.94, "Ti–Ti": 2.94}, "neighbours": {"Ti1": "4 Ti at 2.94 Å and 8 In (4 at 3.02 and 4 at 3.03 Å) [cuboctahedron]", "Ti2": "4 Ga at 2.77 Å, 4 Ti at 2.94 Å and 4 In at 3.03 Å [cuboctahedron]", "In1": "4 In at 2.94 Å and 8 Ti at 3.02 Å [cuboctahedron]", "In2": "4 In at 2.94 Å and 8 Ti at 3.03 Å [cuboctahedron]", "Ga": "8 Ti at 2.77 Å and 4 Ga at 2.94 Å [cuboctahedron]"}, "lowest_mixture_of_other_formulas": [{"formula": "TiIn", "space_group": "P4/mmm", "share_of_atoms": 0.472, "formation_energy_eV_per_atom": -0.263, "structure_is_from": "the Materials Project"}, {"formula": "Ti5Ga3", "space_group": "I4/mcm", "share_of_atoms": 0.333, "formation_energy_eV_per_atom": -0.507, "structure_is_from": "the Materials Project"}, {"formula": "Ti2In5", "space_group": "P4/mbm", "share_of_atoms": 0.194, "formation_energy_eV_per_atom": -0.251, "structure_is_from": "the Materials Project"}], "energy_above_that_mixture_meV_per_atom": 18}, "notes_on_the_results": {"notes": ["The relaxed crystal is itself among the listed phases, one from Alexandria.", "Only some starts reach its moments, and DFT often gives such a metal moments that the real one lacks, so this one's may not be real.", "In its magnetic order, a distortion strains the crystal by up to 0.5%, which is averaged out in the structure that is given."]}, "run_times": {"relaxation_and_ground_state": ["The learned potential PET-MAD, first guess at the structure, which DFT may not use (8 atoms): 12 s on 4 vCPUs (Intel Xeon).", "r²SCAN single point, 18 runs: from 9 s (8 atoms, 288 k-points, light settings) to 43 s (16 atoms, 144 k-points, spin-polarised, light settings) on 4 vCPUs (AMD EPYC), summing to 6.7 min.", "r²SCAN single point, 8 runs (16 atoms, 144 k-points, spin-polarised, light settings): 8 to 13 s each on 16 vCPUs (AMD EPYC), summing to 88 s.", "r²SCAN relaxation, 2 runs (8 atoms, 324 k-points, spin-polarised, 5 steps): 11 to 16 s each on 16 vCPUs (AMD EPYC).", "r²SCAN single point, 4 runs (spin-polarised, light settings): from 2.9 min (8 atoms, 288 k-points) to 4.0 min (16 atoms, 144 k-points) on 4 vCPUs (AMD EPYC), summing to 13 min.", "r²SCAN single point, 2 runs (spin-polarised): 23 s (16 atoms, 144 k-points, light settings) and 53 s (8 atoms, 576 k-points) on 4 vCPUs (AMD EPYC).", "r²SCAN single point, 2 runs (16 atoms, 288 k-points, spin-polarised): 23 s each on 16 vCPUs (AMD EPYC).", "r²SCAN relaxation, 5 runs (spin-polarised): from 19 s (8 atoms, 324 k-points, 4 steps) to 32 s (16 atoms, 160 k-points, 5 steps) on 16 vCPUs (AMD EPYC), summing to 2.0 min.", "r²SCAN single point with band energies (16 atoms, 288 k-points, bands at 174 k-points, spin-polarised): 54 s on 16 vCPUs (AMD EPYC).", "Together these used 2.9 vCPU-hours."]}}